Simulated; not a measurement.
{"material": "amorphous SiO₂/largely crystalline HfO₂ with an oxide layer of 75% Sr and 25% Sc", "family": "dipole layers between amorphous silica and largely crystalline hafnia", "design": {"dopant": "Sc", "codopant": "Sr", "share": 75}, "added_cations_1e14_per_cm2": {"Sc": 1.81, "Sr": 5.44}, "method": "Learned potentials made this structure. NEP89 quenched the two films, and PET-MAD relaxed them, and then, with every mass set to 25 u, melted the middle of the stack at 5000 K, held it at 3200 K for 4.5 ps, cooled it to 1400 K in 9 ps and then to 100 K, and relaxed it. r²SCAN at 500 eV (PAW, Γ point, dipole correction) then relaxed it for up to 12 steps, towards 0.12 eV/Å. Atoms tagged 0 stayed where the potentials put them, and those tagged 2 moved as one body. The undoped stacks' and crystalline oxides' values were calculated beforehand in the DFT code, with the same PAW files. A threshold shift is the vacuum step of a blank, which is the same stack with a layer of HfO₂, less this stack's.", "check_against_measurements": "This method missed its check: for six elements, differences between mean shifts were 0.32 V off, where 0.25 was allowed and predicting no change gives 0.44. That supports a large change's direction, and not its size. The other quantities are unchecked. Measured with Sc alone, in other stacks: −0.05 V for a whole film of its oxide, with fixed charge taken out (Adachi et al., ECS Transactions 11(4), 157, 2007). Measured with Sr alone, in other stacks: the most negative of five caps of unknown dose (Kirsch et al., Applied Physics Letters, 2008), whose shifts were 0.25 to 0.6 V in size (Sivasubramani et al., VLSI Symposium 2007).", "limits": "There is no silicon channel, gate metal or fixed charge, and the layer was put at the interface by hand. The potentials have no explicit long-range electrostatics. PET-MAD's energies favour large dipoles more than r²SCAN's do, so it probably exaggerates differences between layers. The slab's free faces can set its gap. The melt's height is fixed by an assumed volume for each oxide, which the added thickness mostly repeats.", "note": "This is one small glass. Its step scatters from glass to glass by 0.6 to 1.2 V, depending on the layer, so only the mean of many is a prediction. A state's shares are as the DFT code divides it among the atoms, and another division would give other shares.", "zero_of_the_shifts": "The blank only adds HfO₂ to HfO₂, which should shift nothing, yet its vacuum step lies 0.26 ± 0.05 V from that of the stack with no layer, for an unknown cause. So the zero of these shifts is unsure by about that much, and those from the blank were mostly more negative than the measured ones.", "threshold_shift_of_all_cells_V": {"mean": -0.955, "standard_error": 0.077, "cells": 127, "mean_from_the_stack_with_no_layer": -0.691}, "r2SCAN": {"vacuum_step_hafnia_less_silica_eV": -0.102, "slab_gap_eV": 3.914, "highest_filled_state_shares": {"O": 0.95, "Si": 0.0, "Hf": 0.05, "Sc": 0.0, "Sr": 0.0}, "lowest_empty_state_shares": {"O": 0.65, "Si": 0.3, "Hf": 0.0, "Sc": 0.01, "Sr": 0.03}, "threshold_shift_V": -0.874, "largest_force_left_eV_per_angstrom": 0.097, "dopants": {"Sc": {"effective_coordination_number": 4.73, "oxygen_bond_angstrom": 2.084, "share_of_its_oxygens_on_Si": 0.78, "share_of_its_oxygens_on_Hf": 0.33}, "Sr": {"effective_coordination_number": 5.11, "oxygen_bond_angstrom": 2.535, "share_of_its_oxygens_on_Si": 0.5, "share_of_its_oxygens_on_Hf": 0.62}}, "Si_O_Si_bridges": 42, "oxygens_on_one_Si": 12, "O_O_bonds": 0}, "structure_from_the_learned_potentials": {"cell_angstrom": [10.5, 10.5, 29.0], "elements": "O O O O O O Si O Si Si Si O O O O O Si Si Si O O O O O O Si Si Si O O O Si O O O O Si O O O O Si O O O O Si Si O O Si Si O O Si O O O O O Si Si Si Si O O O Si O O O Si O O Hf O O Hf O Hf O O O Hf O Hf O O O O Hf O Hf Hf Hf Hf O O O O O O Hf O O O Hf O Hf O O O O Hf O O Hf Hf O O O Hf O O Hf O Hf O O O Hf Hf O O O Hf Hf O O O O Hf O O Sc O O Sc Sr O O O Sr Sr Sr O Sr O O Sr O", "tags": "10111001101101000101001001100010000101111001000010001111001111100101010121112212222122111221211121121122211112112222121221122112211122122111222111111111111111111", "positions_angstrom": [[8.001, 10.496, 9.911], [5.072, 6.774, 6.447], [5.713, 5.95, 9.834], [9.738, 5.333, 12.069], [3.926, 8.91, 11.903], [7.881, 7.636, 6.11], [1.552, 8.604, 6.452], [6.714, 7.338, 13.575], [4.12, 5.759, 9.711], [4.148, 9.952, 6.285], [7.431, 8.201, 12.42], [3.262, 7.064, 10.171], [2.979, 3.093, 6.354], [3.989, 0.634, 10.248], [3.766, 5.393, 8.177], [9.77, 1.144, 8.542], [4.413, 2.364, 6.586], [7.017, 6.582, 15.08], [8.202, 1.289, 8.946], [3.814, 4.55, 10.766], [1.189, 4.68, 7.936], [5.832, 3.13, 6.278], [1.422, 8.35, 11.885], [2.469, 7.542, 7.317], [9.342, 5.638, 5.389], [2.89, 7.681, 11.644], [3.756, 0.043, 11.76], [9.357, 4.074, 5.835], [6.7, 7.83, 8.301], [0.802, 9.751, 7.316], [0.314, 6.767, 10.082], [0.252, 5.694, 8.797], [4.373, 0.968, 5.737], [9.897, 6.681, 7.797], [2.63, 5.498, 5.854], [8.246, 6.388, 9.998], [3.447, 0.871, 8.739], [7.847, 2.421, 10.093], [0.742, 9.911, 9.935], [3.924, 3.972, 13.324], [2.999, 6.372, 12.618], [7.42, 2.819, 6.558], [1.883, 1.278, 8.556], [10.059, 2.629, 12.044], [0.444, 3.66, 5.748], [4.423, 2.023, 8.174], [1.805, 4.212, 6.479], [0.62, 0.262, 8.555], [7.921, 5.279, 14.76], [3.784, 10.035, 7.877], [9.432, 7.019, 6.256], [6.34, 7.835, 6.724], [4.726, 0.823, 12.726], [10.324, 4.377, 9.824], [6.828, 7.123, 9.746], [1.555, 4.22, 11.998], [8.34, 2.939, 5.149], [7.462, 1.465, 7.491], [6.614, 8.095, 11.023], [2.177, 0.348, 12.032], [7.726, 0.31, 14.062], [9.476, 6.583, 11.036], [3.061, 4.748, 12.253], [3.541, 6.37, 6.902], [8.438, 3.956, 7.234], [7.61, 9.778, 12.777], [2.795, 9.296, 5.58], [0.034, 4.026, 11.407], [5.598, 9.187, 6.16], [8.996, 7.711, 12.117], [0.24, 7.899, 5.713], [0.939, 9.892, 11.544], [7.791, 3.15, 21.832], [5.459, 10.33, 19.126], [2.52, 6.495, 19.719], [0.007, 3.218, 15.274], [7.79, 10.151, 21.833], [3.952, 1.396, 22.33], [1.375, 4.713, 19.109], [1.287, 6.646, 23.425], [7.835, 1.398, 23.79], [10.319, 6.648, 22.031], [10.318, 3.147, 22.033], [8.457, 3.155, 19.605], [2.582, 4.896, 23.801], [1.287, 3.146, 23.425], [4.103, 3.536, 18.084], [3.683, 0.699, 17.498], [7.215, 7.425, 19.01], [7.834, 4.898, 23.788], [6.542, 3.145, 23.419], [3.688, 8.277, 20.153], [9.204, 4.897, 22.317], [2.717, 3.269, 19.504], [9.252, 6.835, 19.211], [10.05, 10.255, 19.172], [0.141, 1.396, 23.845], [1.66, 2.617, 17.716], [0.792, 7.334, 19.375], [5.395, 1.395, 23.851], [9.841, 8.496, 17.92], [6.938, 10.265, 15.325], [1.288, 10.145, 23.425], [0.14, 4.897, 23.847], [2.541, 6.649, 21.843], [9.203, 3.326, 17.799], [1.666, 0.7, 16.985], [3.116, 6.633, 17.866], [5.276, 1.892, 18.173], [10.317, 10.146, 22.034], [0.17, 8.372, 15.583], [9.189, 1.348, 20.153], [5.065, 10.146, 22.038], [6.541, 6.645, 23.418], [2.582, 1.399, 23.802], [5.394, 8.395, 23.85], [7.072, 9.298, 19.678], [9.205, 1.396, 22.318], [2.172, 9.215, 17.562], [2.54, 3.15, 21.842], [7.792, 6.65, 21.832], [0.432, 4.17, 17.151], [6.624, 3.154, 19.039], [2.582, 8.398, 23.799], [3.954, 8.396, 22.328], [9.105, 8.689, 20.26], [1.112, 7.48, 17.169], [5.394, 4.896, 23.85], [7.834, 8.397, 23.787], [1.425, 5.649, 16.03], [3.316, 10.089, 19.326], [8.976, 9.365, 16.293], [0.14, 8.395, 23.847], [5.066, 3.146, 22.038], [10.201, 0.412, 17.238], [6.542, 10.145, 23.42], [9.205, 8.396, 22.317], [9.026, 5.002, 20.147], [3.784, 1.53, 20.089], [5.778, 2.212, 16.338], [5.066, 6.645, 22.036], [3.952, 4.896, 22.329], [2.54, 10.152, 21.843], [3.792, 4.915, 20.227], [8.618, 1.048, 11.516], [9.238, 0.45, 14.728], [1.891, 0.944, 15.032], [0.332, 1.659, 14.021], [3.747, 4.81, 15.728], [8.011, 10.155, 18.246], [7.985, 7.708, 15.775], [5.723, 6.159, 15.946], [5.542, 5.69, 18.489], [4.571, 0.514, 15.127], [10.094, 6.267, 14.422], [1.422, 0.393, 19.325], [7.966, 3.066, 15.648], [7.484, 1.714, 13.257], [10.209, 0.02, 12.32], [5.686, 2.772, 11.65], [9.902, 5.984, 17.516]]}, "structure_after_r2SCAN": {"cell_angstrom": [10.5, 10.5, 29.0], "elements": "O O O O O O Si O Si Si Si O O O O O Si Si Si O O O O O O Si Si Si O O O Si O O O O Si O O O O Si O O O O Si Si O O Si Si O O Si O O O O O Si Si Si Si O O O Si O O O Si O O Hf O O Hf O Hf O O O Hf O Hf O O O O Hf O Hf Hf Hf Hf O O O O O O Hf O O O Hf O Hf O O O O Hf O O Hf Hf O O O Hf O O Hf O Hf O O O Hf Hf O O O Hf Hf O O O O Hf O O Sc O O Sc Sr O O O Sr Sr Sr O Sr O O Sr O", "tags": "10111001101101000101001001100010000101111001000010001111001111100101010121112212222122111221211121121122211112112222121221122112211122122111222111111111111111111", "positions_angstrom": [[7.998, 10.5, 9.896], [5.072, 6.774, 6.447], [5.653, 6.003, 9.875], [9.693, 5.42, 12.038], [3.879, 8.918, 11.881], [7.881, 7.636, 6.11], [1.552, 8.604, 6.452], [6.602, 7.498, 13.45], [4.067, 5.796, 9.716], [4.148, 9.952, 6.285], [7.377, 8.346, 12.333], [3.19, 7.097, 10.147], [2.979, 3.093, 6.354], [3.997, 0.633, 10.233], [3.766, 5.393, 8.177], [9.77, 1.144, 8.542], [4.413, 2.364, 6.586], [6.944, 6.792, 14.96], [8.202, 1.289, 8.946], [3.723, 4.583, 10.74], [1.189, 4.68, 7.936], [5.832, 3.13, 6.278], [1.36, 8.38, 11.901], [2.469, 7.542, 7.317], [9.342, 5.638, 5.389], [2.822, 7.71, 11.629], [3.731, 0.051, 11.742], [9.357, 4.074, 5.835], [6.7, 7.83, 8.301], [0.802, 9.751, 7.316], [0.287, 6.79, 10.06], [0.252, 5.694, 8.797], [4.373, 0.968, 5.737], [9.897, 6.681, 7.797], [2.63, 5.498, 5.854], [8.191, 6.404, 9.996], [3.447, 0.871, 8.739], [7.83, 2.441, 10.042], [0.747, 9.886, 9.91], [3.868, 4.015, 13.291], [2.926, 6.398, 12.594], [7.42, 2.819, 6.558], [1.883, 1.278, 8.556], [9.949, 2.719, 12.008], [0.444, 3.66, 5.748], [4.423, 2.023, 8.174], [1.805, 4.212, 6.479], [0.62, 0.262, 8.555], [7.81, 5.47, 14.638], [3.784, 10.035, 7.877], [9.432, 7.019, 6.256], [6.34, 7.835, 6.724], [4.696, 0.834, 12.705], [10.288, 4.402, 9.801], [6.782, 7.156, 9.752], [1.488, 4.236, 11.98], [8.34, 2.939, 5.149], [7.462, 1.465, 7.491], [6.576, 8.221, 10.935], [2.158, 0.374, 11.977], [7.57, 0.494, 13.954], [9.433, 6.66, 11.0], [2.989, 4.778, 12.232], [3.541, 6.37, 6.902], [8.438, 3.956, 7.234], [7.567, 9.917, 12.694], [2.795, 9.296, 5.58], [-0.034, 4.101, 11.394], [5.598, 9.187, 6.16], [8.937, 7.814, 12.046], [0.24, 7.899, 5.713], [0.91, 9.929, 11.526], [7.69, 3.508, 21.594], [5.355, 10.668, 18.903], [2.447, 6.849, 19.495], [-0.086, 3.478, 15.125], [7.69, 10.509, 21.595], [3.852, 1.754, 22.092], [1.288, 5.063, 18.899], [1.186, 7.003, 23.187], [7.734, 1.756, 23.552], [10.218, 7.005, 21.793], [10.217, 3.505, 21.795], [8.342, 3.51, 19.407], [2.481, 5.254, 23.563], [1.186, 3.503, 23.187], [4.024, 3.864, 17.848], [3.552, 1.068, 17.344], [7.138, 7.775, 18.783], [7.733, 5.256, 23.55], [6.441, 3.503, 23.181], [3.617, 8.614, 19.918], [9.104, 5.254, 22.079], [2.633, 3.619, 19.282], [9.173, 7.182, 19.014], [9.945, 10.606, 18.969], [0.04, 1.754, 23.608], [1.57, 2.974, 17.513], [0.717, 7.677, 19.169], [5.294, 1.753, 23.613], [9.771, 8.832, 17.73], [6.816, 10.387, 15.2], [1.187, 10.503, 23.188], [0.04, 5.255, 23.609], [2.44, 7.007, 21.606], [9.103, 3.678, 17.61], [1.556, 1.056, 16.823], [3.009, 6.979, 17.624], [5.187, 2.2, 17.998], [10.216, 10.503, 21.796], [0.094, 8.701, 15.382], [9.082, 1.703, 19.919], [4.964, 10.504, 21.8], [6.44, 7.002, 23.181], [2.481, 1.757, 23.564], [5.293, 8.752, 23.612], [6.967, 9.635, 19.466], [9.104, 1.754, 22.08], [2.093, 9.567, 17.374], [2.439, 3.508, 21.604], [7.691, 7.008, 21.594], [0.33, 4.51, 16.983], [6.527, 3.512, 18.805], [2.481, 8.756, 23.561], [3.853, 8.753, 22.09], [9.005, 9.041, 20.033], [1.039, 7.821, 16.97], [5.294, 5.253, 23.612], [7.733, 8.755, 23.549], [1.32, 5.959, 15.83], [3.203, 10.435, 19.139], [8.88, 9.64, 16.118], [0.039, 8.752, 23.609], [4.965, 3.504, 21.8], [10.096, 0.735, 17.031], [6.441, 10.502, 23.182], [9.104, 8.754, 22.079], [8.925, 5.35, 19.919], [3.698, 1.889, 19.877], [5.729, 2.349, 16.166], [4.965, 7.003, 21.798], [3.852, 5.253, 22.091], [2.439, 10.51, 21.605], [3.708, 5.265, 19.99], [8.576, 1.109, 11.492], [9.08, 0.728, 14.583], [1.808, 1.214, 14.87], [0.231, 1.905, 13.933], [3.631, 5.113, 15.618], [7.901, 10.477, 18.027], [7.972, 7.917, 15.565], [5.647, 6.444, 15.843], [5.5, 6.006, 18.331], [4.456, 0.582, 15.099], [9.958, 6.56, 14.336], [1.313, 0.759, 19.117], [7.882, 3.266, 15.52], [7.323, 1.863, 13.113], [10.17, 0.088, 12.243], [5.584, 2.83, 11.649], [9.821, 6.341, 17.311]]}, "run_times": ["melt and quench of 2 cells with the learned potential PET-MAD, 64 runs (161 atoms): 1,983 to 5,101 s each on 4 vCPUs (AMD EPYC, Intel Xeon).", "r²SCAN relaxation, 127 runs (161 atoms): 94 to 748 s each on 16 vCPUs (AMD EPYC, Intel Xeon).", "HSE06 single point, 4 runs (161 atoms): 388 to 964 s each on 16 vCPUs (AMD EPYC, Intel Xeon)."]}